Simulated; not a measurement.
{"series": "Core levels after adsorption of CH2F2 on hydroxylated amorphous oxides", "what_changes": "the oxide", "about": "These values are gathered from the members' own records, and the series may have further members that aren't given here. A pair of members is compared in the methods that have both. The methods disagree on it if two put it in opposite orders, each by more than any stated margin, and it's otherwise too close to tell if one is within that margin. Signs are counted likewise. A percentage is null where the mean size is within the margin. Agreement between methods doesn't show that they're right.", "quantities": [{"quantity": "F 1s binding energy from the clean face's vacuum level, in eV", "methods_and_checks": ["Plane-wave PAW DFT in VASP 6.6.1, as the difference of total energies with and without a core hole, corrected on a surface for the hole's periodic images. Each functional takes the same structure, which r²SCAN+rVV10 in our DFT code relaxed, mostly from a learned potential's proposal. Each element's binding energies are tied to one measured line, so the functionals' agreement on their size shows little, and it's their changes between members that test them. The runs have a frozen core, and on our test molecules r²SCAN's 2p shifts of Al, Si, P and S were on average 6 to 7% larger than all-electron PySCF's, by up to 0.6 eV, and some metals' were off by as large a share or more. A small shift whose initial- and final-state parts nearly cancel can be off by a larger one. A member with unlike atoms of an element gives the sort that its note names. Unless the quantity names an element, that atom can be of another element from one member to the next, as the one that binds comes first. Outside metals each face has its own zero, its vacuum level, so a change of binding energy between faces includes that of their potentials, and spectra wouldn't show it as it stands. Members can differ in their site and coverage, and their own records have the known errors."], "members": [{"member": "amorphous Al₂O₃ with 7.2 OH per nm²", "note": "1s of F in CH2F2, bonded to C, and to Al of the surface; its sort is unchecked against measurements", "r²SCAN": 693.57, "HSE06": 693.54, "PBEsol": 693.5}, {"member": "amorphous HfO₂ with 6.7 OH per nm²", "note": "1s of F in CH2F2, bonded to C, and to Hf of the surface; its sort is unchecked against measurements", "r²SCAN": 692.7, "HSE06": 692.68, "PBEsol": 692.59}], "agreement": {"margin": 0.1, "all methods": {"on_each_member's_sign": {"agree": 2, "disagree": 0}, "on_each_pair's_order": {"agree": 1, "disagree": 0}}, "HSE06 against r²SCAN": {"on_each_member's_sign": {"agree": 2, "disagree": 0}, "on_each_pair's_order": {"agree": 1, "disagree": 0}, "mean_difference": -0.025, "mean_absolute_difference_as_percent_of_the_mean_size": 0.0, "mean_absolute_difference_in_changes_between_members_as_percent_of_their_mean_size": 1.1}, "PBEsol against r²SCAN": {"on_each_member's_sign": {"agree": 2, "disagree": 0}, "on_each_pair's_order": {"agree": 1, "disagree": 0}, "mean_difference": -0.09, "mean_absolute_difference_as_percent_of_the_mean_size": 0.0, "mean_absolute_difference_in_changes_between_members_as_percent_of_their_mean_size": 4.6}}}, {"quantity": "shift from free CH2F2's F bonded to C, in eV", "methods_and_checks": ["Plane-wave PAW DFT in VASP 6.6.1, as the difference of total energies with and without a core hole, corrected on a surface for the hole's periodic images. Each functional takes the same structure, which r²SCAN+rVV10 in our DFT code relaxed, mostly from a learned potential's proposal. Each element's binding energies are tied to one measured line, so the functionals' agreement on their size shows little, and it's their changes between members that test them. The runs have a frozen core, and on our test molecules r²SCAN's 2p shifts of Al, Si, P and S were on average 6 to 7% larger than all-electron PySCF's, by up to 0.6 eV, and some metals' were off by as large a share or more. A small shift whose initial- and final-state parts nearly cancel can be off by a larger one. A member with unlike atoms of an element gives the sort that its note names. Unless the quantity names an element, that atom can be of another element from one member to the next, as the one that binds comes first. Outside metals each face has its own zero, its vacuum level, so a change of binding energy between faces includes that of their potentials, and spectra wouldn't show it as it stands. Members can differ in their site and coverage, and their own records have the known errors."], "members": [{"member": "amorphous Al₂O₃ with 7.2 OH per nm²", "note": "1s of F in CH2F2, bonded to C, and to Al of the surface; counted from free CH2F2's F bonded to C; its sort is unchecked against measurements", "r²SCAN": -0.15, "HSE06": -0.16, "PBEsol": -0.26}, {"member": "amorphous HfO₂ with 6.7 OH per nm²", "note": "1s of F in CH2F2, bonded to C, and to Hf of the surface; counted from free CH2F2's F bonded to C; its sort is unchecked against measurements", "r²SCAN": -1.02, "HSE06": -1.02, "PBEsol": -1.17}], "agreement": {"margin": 0.1, "all methods": {"on_each_member's_sign": {"agree": 2, "disagree": 0}, "on_each_pair's_order": {"agree": 1, "disagree": 0}}, "HSE06 against r²SCAN": {"on_each_member's_sign": {"agree": 2, "disagree": 0}, "on_each_pair's_order": {"agree": 1, "disagree": 0}, "mean_difference": -0.005, "mean_absolute_difference_as_percent_of_the_mean_size": 0.9, "mean_absolute_difference_in_changes_between_members_as_percent_of_their_mean_size": 1.1}, "PBEsol against r²SCAN": {"on_each_member's_sign": {"agree": 2, "disagree": 0}, "on_each_pair's_order": {"agree": 1, "disagree": 0}, "mean_difference": -0.13, "mean_absolute_difference_as_percent_of_the_mean_size": 22.2, "mean_absolute_difference_in_changes_between_members_as_percent_of_their_mean_size": 4.6}}}, {"quantity": "C 1s binding energy from the clean face's vacuum level, in eV", "methods_and_checks": ["Plane-wave PAW DFT in VASP 6.6.1, as the difference of total energies with and without a core hole, corrected on a surface for the hole's periodic images. Each functional takes the same structure, which r²SCAN+rVV10 in our DFT code relaxed, mostly from a learned potential's proposal. Each element's binding energies are tied to one measured line, so the functionals' agreement on their size shows little, and it's their changes between members that test them. The runs have a frozen core, and on our test molecules r²SCAN's 2p shifts of Al, Si, P and S were on average 6 to 7% larger than all-electron PySCF's, by up to 0.6 eV, and some metals' were off by as large a share or more. A small shift whose initial- and final-state parts nearly cancel can be off by a larger one. A member with unlike atoms of an element gives the sort that its note names. Unless the quantity names an element, that atom can be of another element from one member to the next, as the one that binds comes first. Outside metals each face has its own zero, its vacuum level, so a change of binding energy between faces includes that of their potentials, and spectra wouldn't show it as it stands. Members can differ in their site and coverage, and their own records have the known errors."], "members": [{"member": "amorphous Al₂O₃ with 7.2 OH per nm²", "note": "1s of C in CH2F2, bonded to 2 H and 2 F; its own record has a doubt; its sort is unchecked against measurements. Its energy was slow to settle, probably as electrons drifted into a level that the hole pulls down, so every functional's value may include some or all of that transfer.", "HSE06": 295.96, "PBEsol": 295.53}, {"member": "amorphous HfO₂ with 6.7 OH per nm²", "note": "1s of C in CH2F2, bonded to 2 H and 2 F; its own record has a doubt; its sort is unchecked against measurements. Its energy was slow to settle, probably as electrons drifted into a level that the hole pulls down, so every functional's value may include some or all of that transfer.", "r²SCAN": 294.92, "HSE06": 295.07, "PBEsol": 294.63}]}, {"quantity": "shift from free CH2F2's C bonded to 2 H and 2 F, in eV", "methods_and_checks": ["Plane-wave PAW DFT in VASP 6.6.1, as the difference of total energies with and without a core hole, corrected on a surface for the hole's periodic images. Each functional takes the same structure, which r²SCAN+rVV10 in our DFT code relaxed, mostly from a learned potential's proposal. Each element's binding energies are tied to one measured line, so the functionals' agreement on their size shows little, and it's their changes between members that test them. The runs have a frozen core, and on our test molecules r²SCAN's 2p shifts of Al, Si, P and S were on average 6 to 7% larger than all-electron PySCF's, by up to 0.6 eV, and some metals' were off by as large a share or more. A small shift whose initial- and final-state parts nearly cancel can be off by a larger one. A member with unlike atoms of an element gives the sort that its note names. Unless the quantity names an element, that atom can be of another element from one member to the next, as the one that binds comes first. Outside metals each face has its own zero, its vacuum level, so a change of binding energy between faces includes that of their potentials, and spectra wouldn't show it as it stands. Members can differ in their site and coverage, and their own records have the known errors."], "members": [{"member": "amorphous Al₂O₃ with 7.2 OH per nm²", "note": "1s of C in CH2F2, bonded to 2 H and 2 F; counted from free CH2F2's C bonded to 2 H and 2 F; its own record has a doubt; its sort is unchecked against measurements. Its energy was slow to settle, probably as electrons drifted into a level that the hole pulls down, so every functional's value may include some or all of that transfer.", "HSE06": -0.47, "PBEsol": -0.68}, {"member": "amorphous HfO₂ with 6.7 OH per nm²", "note": "1s of C in CH2F2, bonded to 2 H and 2 F; counted from free CH2F2's C bonded to 2 H and 2 F; its own record has a doubt; its sort is unchecked against measurements. Its energy was slow to settle, probably as electrons drifted into a level that the hole pulls down, so every functional's value may include some or all of that transfer.", "r²SCAN": -1.43, "HSE06": -1.37, "PBEsol": -1.58}]}, {"quantity": "shift from the substrate's own line, of a surface atom that the species has changed, in eV", "methods_and_checks": ["Plane-wave PAW DFT in VASP 6.6.1, as the difference of total energies with and without a core hole, corrected on a surface for the hole's periodic images. Each functional takes the same structure, which r²SCAN+rVV10 in our DFT code relaxed, mostly from a learned potential's proposal. Each element's binding energies are tied to one measured line, so the functionals' agreement on their size shows little, and it's their changes between members that test them. The runs have a frozen core, and on our test molecules r²SCAN's 2p shifts of Al, Si, P and S were on average 6 to 7% larger than all-electron PySCF's, by up to 0.6 eV, and some metals' were off by as large a share or more. A small shift whose initial- and final-state parts nearly cancel can be off by a larger one. A member with unlike atoms of an element gives the sort that its note names. Unless the quantity names an element, that atom can be of another element from one member to the next, as the one that binds comes first. Outside metals each face has its own zero, its vacuum level, so a change of binding energy between faces includes that of their potentials, and spectra wouldn't show it as it stands. Members can differ in their site and coverage, and their own records have the known errors."], "members": [{"member": "amorphous Al₂O₃ with 7.2 OH per nm²", "note": "2p3/2 of surface Al bonded to 5 O, and to F of the species; its sort is unchecked against measurements", "r²SCAN": 0.91, "HSE06": 0.93, "PBEsol": 0.87}, {"member": "amorphous HfO₂ with 6.7 OH per nm²", "note": "4f7/2 of surface Hf bonded to 6 O, and to F of the species; its sort is unchecked against measurements", "r²SCAN": 0.34, "HSE06": 0.37, "PBEsol": 0.32}], "agreement": {"margin": 0.1, "all methods": {"on_each_member's_sign": {"agree": 2, "disagree": 0}, "on_each_pair's_order": {"agree": 1, "disagree": 0}}, "HSE06 against r²SCAN": {"on_each_member's_sign": {"agree": 2, "disagree": 0}, "on_each_pair's_order": {"agree": 1, "disagree": 0}, "mean_difference": 0.025, "mean_absolute_difference_as_percent_of_the_mean_size": 4.0, "mean_absolute_difference_in_changes_between_members_as_percent_of_their_mean_size": 1.8}, "PBEsol against r²SCAN": {"on_each_member's_sign": {"agree": 2, "disagree": 0}, "on_each_pair's_order": {"agree": 1, "disagree": 0}, "mean_difference": -0.03, "mean_absolute_difference_as_percent_of_the_mean_size": 4.8, "mean_absolute_difference_in_changes_between_members_as_percent_of_their_mean_size": 3.5}}}]}